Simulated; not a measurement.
{"title": "Selective deposition: binding and first reactions of imidazole on bare Ru(0001)", "notation": "A star marks what is bound to the surface.", "series": [{"series": "Selective deposition: imidazole on each surface", "what_changes": "the surface"}, {"series": "Selective deposition: each inhibitor on bare Ru(0001)", "what_changes": "the inhibitor"}], "method": {"slab": "The slab was cut from the bulk crystal, with 4 atomic layers. The lowest 2 are held at the bulk's places. For this record DFT relaxed all but the 32 held atoms of the slab's 64 (Ru₆₄), in a periodic cell of 10.79 by 10.79 Å at 120° (1.01 nm²) that is 25 Å high.", "dft": "Plane-wave PAW DFT in our DFT code, with a cutoff of 510 eV (around which the plane waves fade out), a 3×3 mesh of k-points shifted from Γ by 0.5 and 0.5 of a step, Gaussian smearing of 0.2 eV and a dipole correction. Each gas is one molecule in a box, at the same cutoff. Structures were converged on r²SCAN+rVV10's own forces, to 0.03 eV/Å unless a doubt says otherwise, by our optimiser, in which a learned potential only chooses the next point. Each energy is then a single point with a search for lower electronic states, magnetic ones included. The values in optB88-vdW, rev-vdW-DF2 and RPBE are such single points on r²SCAN+rVV10's structures, and not those methods' own minima or saddles. RPBE has no dispersion term, so can put a state that dispersion binds, as it does a large adsorbed molecule, far too high. VASP 6.6.1 repeated r²SCAN+rVV10's single points, with its own PAW datasets and a cutoff of 600 eV.", "search_for_poses": "Poses of the whole molecule were proposed by the learned potential PET-MAD-S 1.6.0 and another learned potential, from 240 starts and by brief heating. DFT relaxed 6 of the lowest. The bound state is the lowest that stayed whole, of those and of the reactions' own starts, and a lower one may exist.", "search_for_reactions": "The sorts of reaction were chosen by rule, from the molecule's groups and the face's sites. Each was searched with the potential PET-MAD (PET-MAD-S 1.6, learned from r²SCAN without spin), with D3(BJ) added, from many docked starts at a few sites of each kind and from the lowest poses, by climbing from half-made bonds and by driving them. DFT followed the likeliest paths of the likeliest sorts, going by their tops and by how firmly their products are held. A product is its own path's, and a lower one may lie at another site. A saddle has a negative curvature in DFT, and was followed down on both sides. No barrier was searched for between the gas, the bound state and a path's own start. A lower path, or another reaction altogether, may exist.", "warnings": "The optimiser's points go through the program's interface for dynamics, which can warn of a trajectory's energy whenever the search jumps to an unrelated structure. A real change of electronic state at a given structure shows against its single point, and is then listed as a doubt.", "states": "All of these are r²SCAN+rVV10's, unless a key names another method. An atom's number is its place in the cell, and a bonded neighbour is any atom within about 1.3 times the sum of the covalent radii, which at a saddle can be a mere contact. Energies count from the surface before the step, with any arriving gas far away. An imaginary wavenumber is from DFT's curvature along a direction that the optimiser's model gave, so its size is a lower limit. Where a molecule has no bound empty level, its LUMO is a state of its box. A d band's centre is taken from 10 eV below the Fermi level to 5 eV above. The dipole is the whole cell's, and is positive where its positive end is on top. Lists of vibrations hold the other atoms still, and so can give a smaller imaginary one. Positions are those of the molecule and the atoms that hold it, with the vacuum along +z."}, "known_errors": ["This method's transition states missed our check against measurements: r²SCAN+rVV10 put 18 of 19, mostly of small molecules on silicon and metals, lower against the gas than experiments do, and was off by 0.38 eV on average (76% of their mean size, or 3.7 decades in a rate at 250 °C), and rev-vdW-DF2 by 0.30 eV (59%). A second check judged r²SCAN+rVV10's mean errors by pass marks that we fixed beforehand. Its measurements are mostly of small molecules, and its desorptions mostly of weakly bound ones, near 200 K. The 55 free-energy barriers to desorption from metals were 22% off, mostly too high, which passes, but is no better than guessing one value for all (rev-vdW-DF2 was 30% off, mostly too low, and misses). Without Au and Ag r²SCAN+rVV10's error is 32%, which would miss. The 31 on bare oxides and graphite were 18% off, which passes (rev-vdW-DF2 was 29% off, and misses). The 20 prefactors of desorption were 1.5 decades off, mostly too high, which only just passes, but is no better than guessing one value for all. The 16 free-energy barriers to a first reaction on metals were 26% off, mostly too low, which misses (rev-vdW-DF2 was 26% off, mostly too low, and misses). The 14 free-energy barriers to a layer's decomposition on metals were 51% off, mostly too high, which misses, and is no better than guessing one value for all (rev-vdW-DF2 was 50% off, and misses). The worst was four times too high, in a perfect layer that left its fragments no free site, and 3 more layers gave no value. The 10 chances that a precursor reacts at a collision were 4.2 decades off, too high in 8, which misses, and is no better than guessing one value for all (rev-vdW-DF2 was 4.0 decades off, too high in 8, and misses). About half of those references are our estimates from the dose that saturates a face, whereas the calculation is for its best site. The 12 chances that H₂ or CH₄ reacts at a collision with a metal were 1.6 decades off, too high in 12, which passes (rev-vdW-DF2 was 1.0 decades off, too high in 10, and passes). The 43 full layers' densities were 27% off, which misses. On metals the outcome was right for 42 of 43 molecules that react on heating, and 18 of 27 that leave whole, which misses. Another 5 of its slowest cases hadn't ended. No rate was checked for a precursor of Mo, Ru or Hf, on a native oxide, or for any precursor on a layer.", "In r²SCAN+rVV10, 39 bound states moved by 0.02 eV on average (1% of the binding), and by 0.2 eV at most. The tops of 34 fastest reactions moved by 0.11 eV (11% of the barrier): four were lower by 0.1 to 0.5 eV, and three were higher, the worst by 0.8 and 1.2 eV. Once a slower reaction's top fell by 0.5 eV, which made it the fastest. Both searches share their potentials and their rules for sites, so they can miss the same path.", "Outside the rates, energies are electronic ones, extrapolated to no smearing, with no zero-point, thermal or entropy terms and no spin–orbit coupling. They hold for this slab and coverage, and the slab's size wasn't varied for this case.", "The face is one ideal slab, without steps, defects or impurities other than any that its description names, and it carries one such molecule in each cell.", "These are calculated steps on ideal slabs, and no forecast of whether or where a film grows, even where the methods agree. A rule that we built on such steps called 22 of 50 published cases of selective deposition rightly (44%), where always saying “no selectivity” gets 25."], "binding": {"value": {"quantity": "adsorption energy, which is negative where it binds. With its sign turned it's the barrier to desorption, if none lies in the way of adsorption", "eV": {"r²SCAN+rVV10": -2.03, "optB88-vdW": -1.55, "rev-vdW-DF2": -1.7, "RPBE": -0.22, "r²SCAN+rVV10 in VASP": -2.05}, "agreement": "The slab's 3 methods with dispersion agree on the sign, and span 0.48 eV, or 24% of r²SCAN+rVV10's value. RPBE, without dispersion, has the same sign as r²SCAN+rVV10."}, "relaxed_poses_above_the_lowest_in_r²SCAN+rVV10_eV": "0.00, 0.00, 0.17, 0.22, 0.44, 0.45. These are the relaxations' own energies, before any search for a lower magnetic state.", "held_by": "3 bonds between its C and the face's Ru and 2 bonds between its N and the face's Ru", "shortest_distances_Å": {"its C to the face's Ru": 2.16, "its N to the face's Ru": 2.14}, "its_most_stretched_bond": "N–C, by 6%", "states": {"the surface alone": {"bonded_neighbours_Å": {"Ru50": "9 Ru at 2.57 to 2.70", "Ru61": "9 Ru at 2.57 to 2.70"}, "bader_charges_e": {"Ru50": -0.06, "Ru61": -0.06}, "work_function_eV": 5.15, "d_band_centres_from_the_fermi_level_eV": {"Ru50": -1.65, "Ru61": -1.65}, "dipole_e_Å": 0.02}, "the free molecule": {"bonded_neighbours_Å": {"C66": "H71 1.08, C65 1.37, N67 1.37", "N67": "H72 1.01, C68 1.36, C66 1.37", "N69": "C68 1.31, C65 1.37"}, "bader_charges_e": {"C66": 0.37, "N67": -1.3, "N69": -1.19}, "homo_lumo_gap_eV": {"r²SCAN+rVV10": 5.57}}, "the bound molecule": {"bonded_neighbours_Å": {"Ru50": "C66 2.16, C65 2.21, 9 Ru at 2.66 to 2.77", "Ru61": "N69 2.14, C68 2.21, 9 Ru at 2.62 to 2.77", "C66": "H71 1.08, C65 1.43, N67 1.46, Ru50 2.16", "N67": "H72 1.02, C68 1.45, C66 1.46, Ru62 2.16", "N69": "C68 1.36, C65 1.42, Ru61 2.14"}, "bader_charges_e": {"Ru50": 0.08, "Ru61": 0.15, "C66": 0.17, "N67": -1.1, "N69": -1.05, "sum over the atoms from the gas": -0.42}, "work_function_eV": 4.08, "dipole_e_Å": 0.61}}, "vibrations": {"method": "r²SCAN+rVV10, harmonic, with imaginary wavenumbers written as negative", "moving_atoms": "C3H4N2", "zero_point_energy_less_the_reactants_eV": -0.02, "wavenumbers_per_cm": [3484, 3174, 3162, 3137, 1385, 1357, 1291, 1222, 1212, 1069, 1007, 975, 938, 887, 840, 807, 787, 766, 761, 571, 552, 385, 360, 312, 151, 126, 113]}, "positions_Å": "Ru50 10.82 3.13 12.44; Ru61 9.45 0.73 12.40; Ru62 8.07 3.14 12.31; C65 10.80 2.18 14.44; C66 9.98 3.36 14.42; N67 8.60 2.88 14.38; C68 8.70 1.44 14.35; N69 9.99 1.02 14.45; H70 11.78 2.12 14.91; H71 10.16 4.27 14.97; H72 7.95 3.29 15.05; H73 7.88 0.88 14.80"}, "reactions": [{"sort": "scission of one of its C–H bonds", "equation": "imidazole → C₃H₃N₂* + H*, by C–H scission", "reacting_bonds": {"where_the_path's_search_began": "at a C bonded to one C, one H and one N, with the molecule's H brought to a Ru atom bonded to nine Ru, and its C to a Ru atom bonded to nine Ru", "bonds_to_break": ["C65–H70"], "pairs_that_the_search_drew_together": ["H70–Ru61", "C65–Ru64"]}, "outcome": "One saddle was found on the path.", "doubts": ["Some of these results are doubtful; see the notes after them."], "values": [{"quantity": "barrier, from the bound molecule to the highest saddle", "eV": {"r²SCAN+rVV10": 0.43, "optB88-vdW": 0.39, "rev-vdW-DF2": 0.39, "RPBE": 0.26, "r²SCAN+rVV10 in VASP": 0.43}, "agreement": "The slab's 3 methods with dispersion span 0.04 eV, or 9% of r²SCAN+rVV10's value."}, {"quantity": "energy of the highest saddle, from the reactants apart", "eV": {"r²SCAN+rVV10": -1.61, "optB88-vdW": -1.16, "rev-vdW-DF2": -1.31, "RPBE": 0.04, "r²SCAN+rVV10 in VASP": -1.62}, "agreement": "The slab's 3 methods with dispersion agree on the sign, and span 0.45 eV, or 28% of r²SCAN+rVV10's value. RPBE, without dispersion, has the opposite sign to r²SCAN+rVV10."}, {"quantity": "reaction energy with all the products on the surface, from the reactants apart", "eV": {"r²SCAN+rVV10": -2.35, "optB88-vdW": -1.88, "rev-vdW-DF2": -2.02, "RPBE": -0.68, "r²SCAN+rVV10 in VASP": -2.36}, "agreement": "The slab's 3 methods with dispersion agree on the sign, and span 0.47 eV, or 20% of r²SCAN+rVV10's value. RPBE, without dispersion, has the same sign as r²SCAN+rVV10."}], "notes": ["In the potential, 2 of the 42 paths that were found reached the product with no saddle."], "states": [{"state": "the path's start", "is": "a minimum", "energy_eV": -1.79, "lengths_Å": {"C65–H70": 1.12, "H70–Ru61": 2.06, "C65–Ru64": 2.65}, "bonded_neighbours_Å": {"Ru61": "C65 2.38, 9 Ru at 2.58 to 2.75", "Ru64": "N69 2.15, 9 Ru at 2.59 to 2.79", "C65": "H70 1.12, N69 1.42, C66 1.44, Ru60 2.25, Ru61 2.38", "H70": "C65 1.12"}, "bader_charges_e": {"Ru61": 0.01, "Ru64": 0.16, "C65": 0.17, "H70": 0.05, "sum over the atoms from the gas": -0.17}, "work_function_eV": 3.91, "dipole_e_Å": 0.7, "other_bonds_since_the_reactants": "Ru60–C65, Ru60–C66, Ru61–C65 and Ru64–N69 formed"}, {"state": "the saddle", "is": "a saddle", "energy_eV": -1.61, "lengths_Å": {"C65–H70": 1.48, "H70–Ru61": 1.68, "C65–Ru64": 2.56}, "imaginary_wavenumber_per_cm": 797, "bonded_neighbours_Å": {"Ru61": "H70 1.68, C65 2.06, 9 Ru at 2.65 to 2.79", "Ru64": "N69 2.13, 9 Ru at 2.58 to 2.80", "C65": "N69 1.42, C66 1.43, Ru61 2.06, Ru60 2.25", "H70": "Ru61 1.68"}, "bader_charges_e": {"Ru61": 0.07, "Ru64": 0.17, "C65": 0.14, "H70": -0.02, "sum over the atoms from the gas": -0.29}, "work_function_eV": 3.75, "dipole_e_Å": 0.79, "other_bonds_since_the_reactants": "Ru60–C65, Ru60–C66 and Ru64–N69 formed"}, {"state": "the path's end", "is": "a minimum", "energy_eV": -2.35, "lengths_Å": {"C65–H70": 2.92, "H70–Ru61": 1.84, "C65–Ru64": 2.57}, "bonded_neighbours_Å": {"Ru61": "H70 1.84, C65 2.05, 9 Ru at 2.66 to 2.77", "Ru64": "N69 2.12, 9 Ru at 2.58 to 2.80", "C65": "N69 1.42, C66 1.42, Ru61 2.05, Ru60 2.24", "H70": "Ru61 1.84, Ru50 1.91, Ru62 1.94"}, "bader_charges_e": {"Ru61": 0.2, "Ru64": 0.18, "C65": 0.12, "H70": -0.28, "sum over the atoms from the gas": -0.61}, "work_function_eV": 3.79, "dipole_e_Å": 0.77, "other_bonds_since_the_reactants": "Ru50–H70, Ru60–C65, Ru60–C66, Ru61–C65, Ru62–H70 and Ru64–N69 formed"}], "vibrations_at_its_top": {"method": "r²SCAN+rVV10, harmonic, with imaginary wavenumbers written as negative", "moving_atoms": "C3H4N2Ru", "zero_point_energy_less_the_reactants_eV": -0.15, "wavenumbers_per_cm": [3621, 3229, 3211, 1832, 1490, 1469, 1323, 1274, 1169, 1128, 1049, 1026, 934, 877, 843, 740, 644, 603, 505, 491, 360, 254, 230, 217, 169, 160, 150, 100, 84, -801]}, "positions_Å": {"the saddle": "Ru60 8.04 -1.56 12.37; Ru61 9.42 0.82 12.43; Ru64 10.84 -1.57 12.32; C65 9.20 -0.51 13.99; C66 8.07 -1.11 14.63; N67 8.62 -2.11 15.46; C68 9.93 -2.21 15.21; N69 10.34 -1.27 14.37; H70 9.43 0.94 14.10; H71 7.15 -0.63 14.93; H72 8.08 -2.77 15.99; H73 10.56 -2.99 15.61", "the path's end": "Ru50 10.79 3.12 12.32; Ru60 8.04 -1.56 12.35; Ru61 9.41 0.77 12.42; Ru62 8.07 3.13 12.32; Ru64 10.84 -1.57 12.32; C65 9.17 -0.53 13.99; C66 8.08 -1.07 14.71; N67 8.62 -2.06 15.54; C68 9.92 -2.20 15.25; N69 10.30 -1.31 14.35; H70 9.45 2.31 13.41; H71 7.12 -0.64 14.95; H72 8.09 -2.65 16.17; H73 10.55 -2.96 15.68"}, "notes_on_the_results": {"doubts": ["Another proposed path, which might be lower, came to nothing in DFT. The path has a hump, at which no saddle was found."]}}, {"sort": "scission of its N–H bond", "equation": "imidazole → N₂C₃H₃* + H*, by N–H scission", "reacting_bonds": {"where_the_path's_search_began": "with the molecule's H brought to a Ru atom bonded to nine Ru, and its N to a Ru atom bonded to nine Ru", "bonds_to_break": ["N67–H72"], "pairs_that_the_search_drew_together": ["H72–Ru51", "N69–Ru56"]}, "outcome": "One saddle was found on the path.", "values": [{"quantity": "barrier, from the bound molecule to the highest saddle", "eV": {"r²SCAN+rVV10": 0.77, "optB88-vdW": 0.77, "rev-vdW-DF2": 0.73, "RPBE": 0.73, "r²SCAN+rVV10 in VASP": 0.77}, "agreement": "The slab's 3 methods with dispersion span 0.04 eV, or 5% of r²SCAN+rVV10's value."}, {"quantity": "energy of the highest saddle, from the reactants apart", "eV": {"r²SCAN+rVV10": -1.27, "optB88-vdW": -0.79, "rev-vdW-DF2": -0.97, "RPBE": 0.51, "r²SCAN+rVV10 in VASP": -1.28}, "agreement": "The slab's 3 methods with dispersion agree on the sign, and span 0.48 eV, or 38% of r²SCAN+rVV10's value. RPBE, without dispersion, has the opposite sign to r²SCAN+rVV10."}, {"quantity": "reaction energy with all the products on the surface, from the reactants apart", "eV": {"r²SCAN+rVV10": -2.39, "optB88-vdW": -1.83, "rev-vdW-DF2": -1.98, "RPBE": -0.49, "r²SCAN+rVV10 in VASP": -2.4}, "agreement": "The slab's 3 methods with dispersion agree on the sign, and span 0.56 eV, or 23% of r²SCAN+rVV10's value. RPBE, without dispersion, has the same sign as r²SCAN+rVV10."}], "states": [{"state": "the saddle", "is": "a saddle", "energy_eV": -1.27, "lengths_Å": {"N67–H72": 1.41, "H72–Ru51": 1.79, "N69–Ru56": 2.13}, "imaginary_wavenumber_per_cm": 1300, "bonded_neighbours_Å": {"Ru51": "H72 1.79, N67 2.26, C68 2.42, 9 Ru at 2.60 to 2.76", "Ru56": "N69 2.13, 9 Ru at 2.58 to 2.76", "N67": "C68 1.38, C66 1.43, Ru51 2.26", "N69": "C68 1.37, C65 1.41, Ru56 2.13", "H72": "Ru51 1.79"}, "bader_charges_e": {"Ru51": 0.07, "Ru56": 0.18, "N67": -1.07, "N69": -1.08, "H72": 0.13, "sum over the atoms from the gas": -0.47}, "work_function_eV": 4.57, "dipole_e_Å": 0.33, "other_bonds_since_the_reactants": "Ru51–C68, Ru55–C65 and Ru55–C66 formed"}, {"state": "the path's end", "is": "a minimum", "energy_eV": -2.39, "lengths_Å": {"N67–H72": 3.38, "H72–Ru51": 3.28, "N69–Ru56": 2.14}, "bonded_neighbours_Å": {"Ru51": "N67 2.14, C68 2.52, 9 Ru at 2.57 to 2.78", "Ru56": "N69 2.14, C68 2.51, 9 Ru at 2.57 to 2.78", "N67": "C68 1.37, C66 1.41, Ru51 2.14", "N69": "C68 1.37, C65 1.41, Ru56 2.14", "H72": "Ru61 1.88, Ru50 1.90, Ru62 1.92"}, "bader_charges_e": {"Ru51": 0.18, "Ru56": 0.18, "N67": -1.08, "N69": -1.09, "H72": -0.29, "sum over the atoms from the gas": -0.9}, "work_function_eV": 4.7, "dipole_e_Å": 0.25, "other_bonds_since_the_reactants": "Ru50–H72, Ru51–N67, Ru51–C68, Ru55–C65, Ru55–C66, Ru56–C68, Ru61–H72 and Ru62–H72 formed"}]}], "rates": {"about": "Rates are by transition-state theory, from each named method's energies on r²SCAN+rVV10's structures, with a value for each temperature. The spread is the range of the methods' logarithms. rev-vdW-DF2 and optB88-vdW are close kin, so their agreement shows little. Gases are ideal, with their translation, rigid rotation, symmetry number and spin. Calculated vibrations are r²SCAN+rVV10's harmonic ones, of the whole molecule and of the surface's light atoms that it engages. A small imaginary one counts as real, and any under 50 cm⁻¹ is raised to that. Estimated vibrations come from a rule of ours, which turns a gas's rigid motions into soft vibrations and is fitted to calculated ones, so their prefactors are only typical ones. On 919 calculated states, most of them outside that fit, it misses the free energy's thermal part by 12% on average (about 13-fold in a rate at 280 °C), and by far more with bulky ligands, so it's shifted to match a like calculated state where there is one. Every site is taken to cover 0.2 nm², to match the calculated one, to ignore its neighbours and to trap each molecule that strikes it while it's empty. Desorption follows from that by detailed balance. “At once” marks a constant over kT/h, about 10¹³ s⁻¹, where this theory fails and no spread is given. A reaction's rate is how fast an unreacted site is converted for good, if that were its only reaction. A product can fall back until its by-product leaves, or until a further step uses it up, which is assumed to take a second. Only the time that a site spends unreacted is counted, so a rate can exceed that step's. An H atom that splits off an arriving molecule on a metal is assumed not to return. The rate includes the wait for a molecule, so it can't exceed the collisions, and methods that all reach that limit may still differ on the barrier. Tunnelling, other conformers and a weakly bound molecule's free gliding are left out, so the spread isn't the whole error. These are single steps on an ideal face, and not rates of growth.", "celsius": [150, 250, 350, 450], "gas_pressure_Pa": 10, "log10_collisions_with_a_site_per_second": [4.5, 4.4, 4.4, 4.4], "the_whole_molecule": {"vibrations": "calculated", "entropy_of_adsorption_J_per_mol_K_at_250_C_and_1_bar": -199, "desorption": {"log10_prefactor_per_second_at_250_C": 18.6, "arrhenius_activation_energy_eV_at_250_C": {"r²SCAN+rVV10": 2.0, "rev-vdW-DF2": 1.67, "optB88-vdW": 1.52}, "log10_rate_constant_per_second": {"r²SCAN+rVV10": [-5.2, -0.7, 2.4, 4.6], "rev-vdW-DF2": [-1.3, 2.6, 5.1, 6.9], "optB88-vdW": [0.5, 4.0, 6.3, 8.0], "spread": [5.7, 4.7, 3.9, 3.4]}}, "log10_share_of_sites_taken_if_it_did_not_react": {"r²SCAN+rVV10": [0.0, 0.0, 0.0, -0.4], "rev-vdW-DF2": [0.0, 0.0, -0.8, -2.6], "optB88-vdW": [0.0, -0.1, -1.9, -3.6], "spread": [0.0, 0.1, 1.9, 3.2]}}, "reactions": [{"equation": "imidazole → C₃H₃N₂* + H*, by C–H scission", "note": "By r²SCAN+rVV10 at 350 °C its H could return within a second, so its rate holds only if that H is carried off.", "vibrations": "calculated", "over_its_transition_state_from_the_bound_molecule": {"log10_prefactor_per_second_at_250_C": 13.9, "arrhenius_activation_energy_eV_at_250_C": {"r²SCAN+rVV10": 0.35, "rev-vdW-DF2": 0.31, "optB88-vdW": 0.31}, "log10_rate_constant_per_second": {"r²SCAN+rVV10": [9.8, 10.6, 11.1, 11.5], "rev-vdW-DF2": [10.2, 10.9, 11.4, 11.7], "optB88-vdW": [10.2, 10.9, 11.4, 11.7], "spread": [0.4, 0.3, 0.3, 0.2]}}, "log10_reverse_rate_constant_per_second": {"r²SCAN+rVV10": [4.2, 5.9, 7.1, 7.9], "rev-vdW-DF2": [4.6, 6.2, 7.3, 8.1], "optB88-vdW": [4.5, 6.2, 7.3, 8.1], "spread": [0.4, 0.3, 0.2, 0.2]}, "log10_chance_that_a_colliding_molecule_reacts_before_it_leaves": {"r²SCAN+rVV10": [0.0, 0.0, 0.0, 0.0], "rev-vdW-DF2": [0.0, 0.0, 0.0, 0.0], "optB88-vdW": [0.0, 0.0, 0.0, 0.0], "spread": [0.0, 0.0, 0.0, 0.0]}, "log10_rate_per_site_per_second_if_it_were_the_only_reaction": {"r²SCAN+rVV10": [4.5, 4.4, 4.4, 4.4], "rev-vdW-DF2": [4.5, 4.4, 4.4, 4.4], "optB88-vdW": [4.5, 4.4, 4.4, 4.4], "spread": [0.0, 0.0, 0.0, 0.0]}}, {"equation": "imidazole → N₂C₃H₃* + H*, by N–H scission", "note": "By r²SCAN+rVV10 at 450 °C its H could return within a second, so its rate holds only if that H is carried off.", "vibrations": "calculated and estimated", "over_its_transition_state_from_the_bound_molecule": {"log10_prefactor_per_second_at_250_C": 13.9, "log10_rate_constant_per_second": {"r²SCAN+rVV10": [5.7, 7.3, 8.4, 9.1], "rev-vdW-DF2": [6.1, 7.6, 8.6, 9.4], "optB88-vdW": [5.7, 7.3, 8.3, 9.1], "spread": [0.4, 0.3, 0.3, 0.3]}}, "log10_rate_per_site_per_second_if_it_were_the_only_reaction": {"r²SCAN+rVV10": [4.5, 4.4, 4.4, 4.4], "rev-vdW-DF2": [4.5, 4.4, 4.4, 4.4], "optB88-vdW": [4.5, 4.4, 4.4, 4.3], "spread": [0.0, 0.0, 0.0, 0.1]}}]}, "run_times": ["relaxations with a learned potential, and not DFT, 2 runs (73 atoms): 1 to 23 s each on one shared H100.", "anneals by molecular dynamics, and relaxations with a learned potential, and not DFT, 3 runs (73 atoms): 24 to 57 s each on one shared H100.", "search for poses with the learned potential PET-MAD-S 1.6.0 and D3 (73 atoms): 703 s on 16 vCPUs (AMD EPYC).", "r²SCAN+rVV10 relaxation in our DFT code, with the learned potential PET-MAD choosing the steps, 9 runs (64 to 73 atoms): 82 to 1,068 s each on 16 vCPUs (AMD EPYC, Intel Xeon).", "r²SCAN+rVV10 single point in our DFT code, with a search for lower electronic states, 10 runs (64 to 73 atoms): 472 to 2,045 s each on 16 vCPUs (AMD EPYC, Intel Xeon).", "r²SCAN+rVV10 relaxation of a molecule in our DFT code, with the learned potential PET-MAD choosing the steps (9 atoms): 21 s on 8 vCPUs (AMD EPYC).", "r²SCAN+rVV10 single point of a molecule in our DFT code, with a search for lower electronic states (9 atoms): 21 s on 8 vCPUs (AMD EPYC).", "search for the step's paths with the learned potential PET-MAD and D3(BJ), 2 runs (73 atoms): 1,159 to 4,059 s each on 16 vCPUs (AMD EPYC).", "r²SCAN+rVV10 search for saddles and their ends in our DFT code, with the learned potential PET-MAD choosing the steps, 2 runs (73 atoms): 5,757 to 18,804 s each on 32 vCPUs (Intel Xeon).", "rev-vdW-DF2 single point of a molecule in our DFT code, with a search for lower electronic states (9 atoms): 45 s on 8 vCPUs (Intel Xeon).", "optB88-vdW single point of a molecule in our DFT code, with a search for lower electronic states (9 atoms): 45 s on 8 vCPUs (Intel Xeon).", "RPBE single point of a molecule in our DFT code, with a search for lower electronic states (9 atoms): 24 s on 8 vCPUs (Intel Xeon).", "rev-vdW-DF2 single point in our DFT code, with a search for lower electronic states, 2 runs (64 to 73 atoms): 245 to 725 s each on 16 vCPUs (AMD EPYC, Intel Xeon).", "optB88-vdW single point in our DFT code, with a search for lower electronic states, 2 runs (64 to 73 atoms): 218 to 824 s each on 16 vCPUs (AMD EPYC, Intel Xeon).", "RPBE single point in our DFT code, with a search for lower electronic states, 2 runs (64 to 73 atoms): 271 to 883 s each on 16 vCPUs (AMD EPYC, Intel Xeon).", "rev-vdW-DF2 single points on 3 structures in our DFT code, with a search for lower electronic states, 2 runs (73 atoms): 743 to 752 s each on 16 vCPUs (AMD EPYC).", "optB88-vdW single points on 3 structures in our DFT code, with a search for lower electronic states, 2 runs (73 atoms): 849 to 1,705 s each on 16 vCPUs (AMD EPYC, Intel Xeon).", "RPBE single points on 3 structures in our DFT code, with a search for lower electronic states, 2 runs (73 atoms): 729 to 2,199 s each on 16 vCPUs (AMD EPYC, Intel Xeon).", "r²SCAN+rVV10 force constants by finite differences in our DFT code, 4 runs (64 to 73 atoms): 453 to 6,790 s each on 16 vCPUs (Intel Xeon).", "r²SCAN+rVV10 force constants by finite differences in our DFT code (9 atoms): 268 s on 8 vCPUs (AMD EPYC)."]}